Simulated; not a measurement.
{"formula": "Mg2PdSn2", "space_group": "C2/m", "property": "plasma frequency and Fermi velocity", "method": {"name": "r²SCAN", "program": "The DFT code and BoltzTraP2 26.3.1", "known_error": "In our tests on 28 metals, its plasma frequencies missed the measured ones by 13% in the median and were mostly too high, most of all in the magnets Fe and FeSn, at 1.7 and 2.6 times the measured."}, "notes": ["BoltzTraP2 interpolated the bands from 4031 irreducible k-points. The sums over the Fermi surface are at 300 K, without spin–orbit coupling. The plasma frequency is Drude's, unscreened. All electrons are taken to have one mean free path λ, which isn't calculated. Correlations that make electrons heavier are left out.", "The remaining notes are on the crystal's structure and ground state.", "r²SCAN puts grey tin, the reference for Sn, about 0.1 eV per atom too far below white tin, the metal (against the real difference in Mehl et al., arXiv:2010.07168). So a metal's formation energy can be about 0.1 eV too high for each Sn atom, as our fit to measured intermetallics also finds, with a wide scatter. That changes its energy above the hull only where elemental Sn is a competing phase."], "caution": "The crystal's structure or ground state is in some doubt; see the notes after the results.", "structure": {"cell": {"a": 9.928, "b": 4.199, "c": 10.651, "beta": 98.69}, "sites": [["Mg", "4i", 0.0918, 0, 0.1909], ["Mg", "4i", 0.4059, 0, 0.3432], ["Pd", "4i", 0.1938, 0, 0.8105], ["Sn", "4i", 0.3019, 0, 0.593], ["Sn", "4i", 0.3659, 0, 0.0435]], "relaxed_in": "r²SCAN", "starting_structure": "a calculated one from the Alexandria database"}, "values": {"plasma_frequency_eV": 4.05, "rms_fermi_velocity_1e5_m_per_s": 7.21, "resistivity_times_mean_free_path_1e-16_ohm_m2": 23.5, "lowest_plasma_frequency_eV": 3.36, "highest_plasma_frequency_eV": 4.88, "resistivity_times_mean_free_path_along_best_axis_1e-16_ohm_m2": 17.6, "resistivity_times_mean_free_path_along_worst_axis_1e-16_ohm_m2": 30.9}, "ground_state": {"method": "r²SCAN", "program": "dft", "energy_above_hull_meV_per_atom": 31, "magnetic_order": "none"}, "notes_on_the_results": {"notes": ["The plasma frequency is 4.88 eV along b, 3.75 at 21° from the normal to the bc plane and 3.36 at 17° from [10−1], with a root mean square of 4.05. On their own k-mesh, these sums have 0.27 states per eV and atom at the Fermi level.", "The resistivity times λ is 17.6 × 10⁻¹⁶ Ω m² along b, 26.1 at 17° from [101] and 30.9 at 13° from [10−1], with a harmonic mean of 23.5.", "The remaining notes are on the crystal's structure and ground state.", "The crystal's relaxation began in space group P-1 with 10 atoms in the primitive cell, and ended within 0.03 Å of the higher symmetry of space group C2/m.", "Another structure of this formula, one built by analogy with a form of Li₂PdSn₂, in space group I4_1/amd, lies 11 meV per atom below the crystal."]}, "run_times": {"this_property": ["r²SCAN single point with band energies, 9 runs (10 atoms, 224 k-points): from 9 s (bands at 320 k-points) to 59 s (bands at 1,388 k-points) on 16 vCPUs, summing to 4.9 min.", "BoltzTraP2, band interpolation and Boltzmann transport, 3 runs (10 atoms, 5 bands): from 7 s (178 irreducible k-points) to 11 s (1,388 irreducible k-points) on 4 vCPUs (Intel Xeon), summing to 25 s.", "BoltzTraP2, band interpolation and Boltzmann transport (10 atoms, 5 bands, 4,031 irreducible k-points): 61 s on 32 vCPUs (AMD EPYC).", "Together these used 1.9 vCPU-hours."]}}